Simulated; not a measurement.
{"formula": "NiPS", "space_group": "P2_13", "property": "magnetocrystalline anisotropy and orbital moments", "method": {"name": "r²SCAN with spin–orbit coupling, by second variation with a local stand-in for r²SCAN's exchange–correlation kernel in the spins' response", "program": "dft", "known_error": "We haven't tested its orbital moments against measurements."}, "notes": ["Orbital moments are means over a site's atoms, within atomic spheres, in second variation, and positive where parallel to the atom's spin.", "The finest k-mesh has 250 points, with 101 empty bands and a smearing of 0.1 eV.", "The remaining notes are on the crystal's structure and ground state.", "A real form can lie above another if it is made at high pressure or temperature. DFT can also misrank two forms, as r²SCAN puts rutile above anatase, and hcp Co above bcc."], "caution": "The crystal's structure or ground state is in some doubt; see the notes after the results.", "structure": {"cell": {"a": 5.54}, "sites": [["Ni", "4a", 0.0056, 0.0056, 0.0056], ["P", "4a", 0.6111, 0.6111, 0.6111], ["S", "4a", 0.3887, 0.3887, 0.3887]], "relaxed_in": "r²SCAN", "starting_structure": "a measured one from the Crystallography Open Database"}, "values": {"anisotropy_constant_MJ_per_m3": null, "spin_magnetisation_T": 0.13, "orbital_moments_μB": {"spins along a": {"Ni": 0.02}}}, "ground_state": {"method": "r²SCAN", "program": "dft", "energy_above_hull_meV_per_atom": 32, "magnetic_order": "ferromagnetic", "kind_of_order_is_decided_in_this_method": false}, "notes_on_the_results": {"notes": ["Spin–orbit coupling is added to the collinear state by second variation. In r²SCAN the spin moments within atomic spheres are Ni 0.42, S 0.05 μB.", "The crystal and its order are cubic, so to second order in the coupling no direction is favoured. The fourth-order constant that is left isn't calculated. In a metal it is usually some hundredths of a MJ/m³, but can be much more where an atom has a large orbital moment.", "The remaining notes are on the crystal's structure and ground state.", "The crystal lies 32 meV per atom above another structure of this formula, one built by analogy with a form of PdPS, in space group Pbcn.", "The magnetic order is undecided, since the lowest states are too close to rank with confidence. DFT often gives a metal weak moments that the real one lacks, so this one's may not be real."]}, "run_times": {"this_property": ["r²SCAN single point with force-theorem magnetic anisotropy (12 atoms, 250 k-points, spin-polarised): 95 s on 4 vCPUs (AMD EPYC)."]}}